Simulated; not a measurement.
{"material": "amorphous SiO₂/largely crystalline HfO₂ with an oxide layer of 75% Zr and 25% Mg", "family": "dipole layers between amorphous silica and largely crystalline hafnia", "design": {"dopant": "Mg", "codopant": "Zr", "share": 75}, "added_cations_1e14_per_cm2": {"Mg": 1.81, "Zr": 5.44}, "method": "Learned potentials made this structure. NEP89 quenched the two films, and PET-MAD relaxed them, and then, with every mass set to 25 u, melted the middle of the stack at 5000 K, held it at 3200 K for 4.5 ps, cooled it to 1400 K in 9 ps and then to 100 K, and relaxed it. r²SCAN at 500 eV (PAW, Γ point, dipole correction) then relaxed it for up to 12 steps, towards 0.12 eV/Å. Atoms tagged 0 stayed where the potentials put them, and those tagged 2 moved as one body. The undoped stacks' and crystalline oxides' values were calculated beforehand in the DFT code, with the same PAW files. A threshold shift is the vacuum step of a blank, which is the same stack with a layer of HfO₂, less this stack's.", "check_against_measurements": "This method missed its check: for six elements, differences between mean shifts were 0.32 V off, where 0.25 was allowed and predicting no change gives 0.44. That supports a large change's direction, and not its size. The other quantities are unchecked. No measured shift was compared for Zr.", "limits": "There is no silicon channel, gate metal or fixed charge, and the layer was put at the interface by hand. The potentials have no explicit long-range electrostatics. PET-MAD's energies favour large dipoles more than r²SCAN's do, so it probably exaggerates differences between layers. The slab's free faces can set its gap. The melt's height is fixed by an assumed volume for each oxide, which the added thickness mostly repeats.", "note": "This is one small glass. Its step scatters from glass to glass by 0.6 to 1.2 V, depending on the layer, so only the mean of many is a prediction. A state's shares are as the DFT code divides it among the atoms, and another division would give other shares.", "zero_of_the_shifts": "The blank only adds HfO₂ to HfO₂, which should shift nothing, yet its vacuum step lies 0.26 ± 0.05 V from that of the stack with no layer, for an unknown cause. So the zero of these shifts is unsure by about that much, and those from the blank were mostly more negative than the measured ones. This layer's mean shift is negative from the blank and positive from the stack with no layer, so the calculation doesn't show which way it moves a threshold.", "threshold_shift_of_all_cells_V": {"mean": -0.092, "standard_error": 0.061, "cells": 128, "mean_from_the_stack_with_no_layer": 0.173}, "r2SCAN": {"vacuum_step_hafnia_less_silica_eV": -0.182, "slab_gap_eV": 3.257, "highest_filled_state_shares": {"O": 0.96, "Si": 0.0, "Hf": 0.04, "Zr": 0.0, "Mg": 0.0}, "lowest_empty_state_shares": {"O": 0.32, "Si": 0.01, "Hf": 0.04, "Zr": 0.62, "Mg": 0.0}, "threshold_shift_V": -1.17, "largest_force_left_eV_per_angstrom": 0.085, "dopants": {"Mg": {"effective_coordination_number": 4.24, "oxygen_bond_angstrom": 2.024, "share_of_its_oxygens_on_Si": 0.43, "share_of_its_oxygens_on_Hf": 0.57}, "Zr": {"effective_coordination_number": 5.2, "oxygen_bond_angstrom": 2.091, "share_of_its_oxygens_on_Si": 0.36, "share_of_its_oxygens_on_Hf": 0.64}}, "Si_O_Si_bridges": 43, "oxygens_on_one_Si": 10, "O_O_bonds": 0}, "structure_from_the_learned_potentials": {"cell_angstrom": [10.5, 10.5, 29.0], "elements": "O O O O Si O O Si O Si O Si O O O O O Si Si O O Si Si Si O Si O O O Si O O O Si Si O O O Si O Si O O Si O Si O O Si O O O O O Si O O O O O O Si O Si Si O O O Si O O Si O O Hf O O O O O Hf O Hf Hf O O O Hf Hf O Hf Hf O O Hf Hf O O O O O O O O O Hf O O Hf Hf O O O O O O O Hf O O O Hf Hf Hf O Hf Hf O O O Hf O O O Hf O O O Hf O Hf O Hf O Zr Zr Mg O O O O O O O Zr O O O O Mg Zr O Zr O Zr O", "tags": "1110101011001110101010100111111101010000011100000000000110011100111100011122121222121121222221111111221212212122121121211121112222122112211121221111111111111111111111", "positions_angstrom": [[3.677, 1.252, 15.212], [7.6, 8.26, 9.794], [9.708, 3.911, 14.599], [5.884, 2.443, 5.673], [9.934, 1.752, 10.99], [0.564, 1.267, 5.588], [6.849, 2.688, 13.454], [8.22, 1.629, 8.473], [8.732, 6.026, 9.711], [2.956, 5.992, 10.389], [4.979, 0.571, 7.438], [3.121, 4.092, 7.856], [6.097, 8.947, 11.893], [0.171, 8.911, 9.841], [0.04, 0.356, 11.544], [8.508, 2.124, 5.433], [8.597, 1.818, 10.036], [9.2, 8.319, 6.05], [1.476, 8.242, 9.166], [8.0, 7.351, 5.444], [5.659, 0.94, 9.982], [5.835, 0.018, 8.691], [7.475, 8.287, 11.405], [1.862, 1.843, 8.95], [3.276, 1.653, 5.804], [4.214, 8.043, 9.129], [7.35, 4.309, 11.348], [3.251, 4.772, 9.357], [9.811, 5.108, 12.059], [0.155, 4.541, 13.365], [5.333, 4.731, 13.177], [1.647, 6.74, 9.757], [7.012, 6.582, 7.721], [8.435, 5.522, 11.251], [3.934, 6.487, 6.342], [2.912, 8.966, 9.482], [9.583, 1.3, 7.67], [5.411, 6.386, 5.648], [4.66, 1.943, 6.622], [0.157, 7.94, 5.401], [6.974, 6.236, 6.12], [9.482, 2.432, 12.397], [3.139, 1.705, 9.959], [6.195, 3.664, 12.285], [1.915, 0.639, 7.858], [9.534, 1.0, 6.066], [1.792, 3.168, 7.988], [2.84, 7.321, 5.483], [8.152, 7.243, 8.681], [7.395, 0.229, 8.285], [2.162, 9.77, 5.597], [4.149, 7.168, 7.784], [7.429, 4.682, 5.801], [3.195, 5.057, 6.568], [1.643, 8.293, 5.98], [5.015, 2.953, 11.427], [4.296, 6.955, 10.326], [9.048, 9.944, 5.799], [7.467, 2.858, 7.715], [7.619, 6.761, 12.006], [2.669, 5.858, 11.988], [4.984, 9.735, 12.831], [4.41, 3.12, 7.712], [1.981, 0.748, 6.213], [4.462, 1.539, 10.862], [0.635, 2.181, 9.979], [5.449, 9.011, 8.954], [1.464, 8.489, 15.181], [7.337, 3.072, 6.107], [9.196, 7.953, 7.653], [1.437, 8.235, 7.577], [10.311, 9.295, 11.388], [2.293, 8.974, 17.612], [9.636, 9.38, 17.736], [2.244, 0.509, 23.171], [0.492, 6.908, 23.596], [1.918, 5.869, 16.973], [2.248, 9.756, 21.587], [5.95, 0.379, 17.303], [5.745, 9.763, 21.584], [9.243, 0.51, 23.169], [5.745, 7.236, 21.784], [9.479, 10.44, 19.531], [5.744, 0.513, 23.168], [7.565, 3.233, 19.626], [6.516, 5.116, 15.54], [5.744, 1.986, 21.778], [5.821, 3.337, 15.293], [7.495, 8.35, 22.067], [7.495, 4.468, 23.54], [5.744, 5.762, 23.172], [0.496, 3.096, 22.069], [3.996, 4.467, 23.544], [0.228, 3.248, 19.943], [6.488, 6.458, 17.087], [0.803, 2.442, 18.227], [3.763, 8.708, 13.071], [9.49, 6.831, 16.721], [4.493, 6.15, 17.37], [3.75, 3.784, 15.181], [0.494, 4.466, 23.541], [9.245, 7.231, 21.775], [0.324, 8.732, 19.897], [7.498, 6.91, 23.594], [7.738, 8.532, 19.918], [7.495, 3.1, 22.067], [2.244, 7.228, 21.781], [9.276, 1.483, 18.082], [3.993, 8.348, 22.071], [9.187, 4.513, 19.476], [7.495, 9.718, 23.542], [0.493, 9.715, 23.538], [8.628, 10.33, 15.277], [2.244, 1.979, 21.78], [6.587, 8.393, 17.72], [4.096, 8.552, 19.939], [3.992, 6.908, 23.599], [7.273, 1.993, 18.076], [9.246, 1.982, 21.78], [8.776, 9.1, 11.878], [7.357, 0.512, 19.472], [3.416, 4.267, 17.174], [3.994, 3.099, 22.069], [3.07, 7.482, 16.439], [0.748, 5.86, 14.188], [2.299, 9.609, 19.535], [2.244, 5.759, 23.173], [5.744, 4.514, 21.586], [3.994, 1.659, 23.595], [3.996, 9.717, 23.544], [5.906, 9.556, 19.324], [7.493, 1.66, 23.593], [9.242, 9.759, 21.584], [3.882, 0.311, 18.892], [9.17, 7.505, 18.661], [9.245, 4.508, 21.583], [0.494, 1.657, 23.599], [10.277, 6.153, 19.399], [0.099, 5.299, 16.233], [0.902, 0.688, 19.385], [9.244, 5.762, 23.167], [0.196, 1.117, 14.63], [0.495, 8.345, 22.066], [2.247, 4.508, 21.588], [6.711, 9.532, 15.803], [0.12, 9.935, 16.021], [3.291, 4.757, 13.504], [7.747, 5.925, 18.544], [5.34, 3.25, 17.263], [4.295, 0.529, 12.114], [1.539, 0.822, 16.715], [5.847, 10.181, 14.127], [2.692, 3.137, 18.553], [7.546, 2.341, 15.943], [2.153, 7.568, 13.393], [4.458, 8.954, 16.177], [0.782, 8.448, 12.327], [1.517, 3.572, 13.31], [3.581, 6.559, 14.626], [5.697, 6.413, 14.127], [1.963, 2.182, 14.912], [9.873, 4.002, 17.602], [8.814, 1.946, 14.313], [1.48, 3.449, 16.336], [3.705, 0.143, 16.902], [6.693, 7.602, 15.306]]}, "structure_after_r2SCAN": {"cell_angstrom": [10.5, 10.5, 29.0], "elements": "O O O O Si O O Si O Si O Si O O O O O Si Si O O Si Si Si O Si O O O Si O O O Si Si O O O Si O Si O O Si O Si O O Si O O O O O Si O O O O O O Si O Si Si O O O Si O O Si O O Hf O O O O O Hf O Hf Hf O O O Hf Hf O Hf Hf O O Hf Hf O O O O O O O O O Hf O O Hf Hf O O O O O O O Hf O O O Hf Hf Hf O Hf Hf O O O Hf O O O Hf O O O Hf O Hf O Hf O Zr Zr Mg O O O O O O O Zr O O O O Mg Zr O Zr O Zr O", "tags": "1110101011001110101010100111111101010000011100000000000110011100111100011122121222121121222221111111221212212122121121211121112222122112211121221111111111111111111111", "positions_angstrom": [[3.746, 1.315, 15.004], [7.578, 8.267, 9.765], [9.781, 3.968, 14.495], [5.884, 2.443, 5.673], [9.939, 1.771, 10.961], [0.564, 1.267, 5.588], [6.872, 2.726, 13.319], [8.22, 1.629, 8.473], [8.78, 6.06, 9.676], [2.95, 5.999, 10.354], [4.979, 0.571, 7.438], [3.121, 4.092, 7.856], [6.061, 8.953, 11.823], [0.145, 8.938, 9.798], [0.018, 0.369, 11.524], [8.508, 2.124, 5.433], [8.589, 1.815, 10.03], [9.2, 8.319, 6.05], [1.461, 8.255, 9.163], [8.0, 7.351, 5.444], [5.674, 0.964, 9.959], [5.835, 0.018, 8.691], [7.455, 8.308, 11.372], [1.862, 1.843, 8.95], [3.276, 1.653, 5.804], [4.2, 8.053, 9.124], [7.387, 4.347, 11.235], [3.25, 4.774, 9.342], [9.849, 5.171, 11.987], [0.218, 4.564, 13.258], [5.389, 4.79, 13.06], [1.639, 6.746, 9.725], [7.012, 6.582, 7.721], [8.468, 5.558, 11.206], [3.934, 6.487, 6.342], [2.897, 8.972, 9.489], [9.583, 1.3, 7.67], [5.411, 6.386, 5.648], [4.66, 1.943, 6.622], [0.157, 7.94, 5.401], [6.974, 6.236, 6.12], [9.53, 2.526, 12.318], [3.143, 1.731, 9.939], [6.228, 3.712, 12.17], [1.915, 0.639, 7.858], [9.534, 1.0, 6.066], [1.792, 3.168, 7.988], [2.84, 7.321, 5.483], [8.152, 7.243, 8.681], [7.395, 0.229, 8.285], [2.162, 9.77, 5.597], [4.149, 7.168, 7.784], [7.429, 4.682, 5.801], [3.195, 5.057, 6.568], [1.643, 8.293, 5.98], [5.034, 3.032, 11.306], [4.294, 6.955, 10.303], [9.048, 9.944, 5.799], [7.467, 2.858, 7.715], [7.625, 6.782, 11.967], [2.667, 5.864, 11.933], [4.984, 9.804, 12.759], [4.41, 3.12, 7.712], [1.981, 0.748, 6.213], [4.482, 1.601, 10.813], [0.633, 2.183, 9.95], [5.431, 9.021, 8.948], [1.543, 8.533, 15.029], [7.337, 3.072, 6.107], [9.196, 7.953, 7.653], [1.437, 8.235, 7.577], [10.283, 9.31, 11.349], [2.387, 9.042, 17.412], [9.699, 9.525, 17.498], [2.34, 0.661, 22.919], [0.588, 7.06, 23.343], [2.038, 5.92, 16.814], [2.344, 9.908, 21.335], [5.998, 0.451, 17.131], [5.841, 9.915, 21.331], [9.339, 0.662, 22.917], [5.841, 7.388, 21.532], [9.47, 10.567, 19.306], [5.84, 0.665, 22.916], [7.642, 3.405, 19.423], [6.608, 5.196, 15.39], [5.84, 2.138, 21.526], [5.893, 3.427, 15.144], [7.592, 8.502, 21.815], [7.591, 4.62, 23.288], [5.84, 5.914, 22.92], [0.592, 3.248, 21.817], [4.092, 4.619, 23.292], [0.323, 3.38, 19.71], [6.587, 6.555, 16.925], [0.852, 2.519, 18.026], [3.736, 8.815, 12.964], [9.672, 6.999, 16.509], [4.604, 6.23, 17.214], [3.831, 3.844, 15.069], [0.59, 4.618, 23.288], [9.341, 7.383, 21.522], [0.39, 8.832, 19.642], [7.594, 7.062, 23.342], [7.89, 8.73, 19.65], [7.591, 3.252, 21.814], [2.34, 7.38, 21.529], [9.302, 1.618, 17.902], [4.089, 8.5, 21.819], [9.293, 4.651, 19.247], [7.591, 9.87, 23.29], [0.589, 9.867, 23.286], [8.677, 10.432, 15.074], [2.341, 2.131, 21.528], [6.634, 8.487, 17.53], [4.187, 8.709, 19.688], [4.088, 7.06, 23.347], [7.289, 2.15, 17.913], [9.342, 2.134, 21.528], [8.746, 9.137, 11.839], [7.372, 0.687, 19.303], [3.49, 4.336, 17.056], [4.09, 3.251, 21.817], [3.201, 7.535, 16.315], [0.846, 5.884, 14.062], [2.346, 9.758, 19.303], [2.34, 5.911, 22.921], [5.84, 4.666, 21.333], [4.09, 1.811, 23.343], [4.092, 9.869, 23.292], [5.969, 9.693, 19.098], [7.589, 1.812, 23.341], [9.338, 9.911, 21.332], [3.886, 0.471, 18.655], [9.36, 7.64, 18.462], [9.341, 4.66, 21.331], [0.59, 1.809, 23.346], [10.454, 6.241, 19.14], [0.207, 5.4, 16.086], [0.925, 0.79, 19.177], [9.34, 5.914, 22.914], [0.257, 1.171, 14.47], [0.591, 8.497, 21.814], [2.343, 4.66, 21.336], [6.786, 9.601, 15.657], [0.192, 9.978, 15.804], [3.353, 4.827, 13.434], [7.896, 6.09, 18.349], [5.454, 3.326, 17.128], [4.308, 0.618, 12.07], [1.616, 0.873, 16.511], [5.902, 10.262, 14.0], [2.766, 3.168, 18.375], [7.601, 2.426, 15.794], [2.182, 7.609, 13.296], [4.551, 9.014, 15.982], [0.748, 8.432, 12.25], [1.576, 3.604, 13.166], [3.678, 6.628, 14.479], [5.789, 6.481, 13.98], [2.023, 2.237, 14.762], [9.925, 4.089, 17.378], [8.866, 1.986, 14.221], [1.566, 3.519, 16.177], [3.77, 0.206, 16.686], [6.803, 7.678, 15.134]]}, "run_times": ["melt and quench of 2 cells with the learned potential PET-MAD, 64 runs (166 atoms): 2,265 to 5,915 s each on 4 vCPUs (AMD EPYC, Intel Xeon).", "r²SCAN relaxation, 128 runs (166 atoms): 116 to 1,186 s each on 16 vCPUs (AMD EPYC, Intel Xeon).", "HSE06 single point, 4 runs (166 atoms): 663 to 795 s each on 16 vCPUs (AMD EPYC, Intel Xeon)."]}